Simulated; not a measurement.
{"material": "amorphous Mg₀.₇Y₀.₃O₁.₁₅ on Si", "family": "amorphous insulators on silicon, germanium and other cubic channels", "design": {"channel": "Si", "host": "Mg", "guest": "Y", "share": 0.3, "nitrogen": 0}, "what": "one periodic stack of amorphous Mg₀.₇Y₀.₃O₁.₁₅ and Si(001), with two interfaces", "formula": "Mg42Y18O85Si88", "method": "A stack is periodic, with two abrupt interfaces on Si(001), and has no native oxide, interlayer, hydrogen or fixed charge. The insulator has just enough extra anions to take the electrons of the faces' cut bonds. The insulator was melted and quenched between the faces by the learned potential PET-MAD, with every mass set to 25 u, under restraints that keep the channel whole, its back bonds free of anions, the anions apart and the film unpolarised. Then r²SCAN relaxed it for up to about eight steps at one k-point, with the channel's inner planes held, and lined up the two sides by the potentials at their atoms. The insulator's edges are medians over 6 cells of the glass alone, which PET-MAD quenched and r²SCAN relaxed. They are from PBE0 with 1/ε∞ of exact exchange, in one snapshot of PET-MAD's zero-point and 300 K vibrations. The channel's edges are HSE06's at r²SCAN's lattice, with the valence edge raised as spin–orbit coupling raises r²SCAN's. The code is our DFT code, but for the channel's lattice and spin–orbit shift and the glass's ε∞, which are VASP's.", "check_against_measurements": {"summary": "This method failed its check, against internal photoemission from one group on 12 channels and photoemission from seven groups on silicon. Between channels, a change in the insulator's conduction edge over the channel's valence edge was 0.68 eV off (root mean square), where 0.5 was allowed and predicting no change gives 0.70. A change of insulator was 0.69 eV off for electrons, against 0.64, and 0.87 for holes, against 0.92. Without silica, both were about twice as far off as predicting no change. Against internal photoemission, the conduction edges of insulators other than silica lay 0.5 eV too low on silicon, on average, and 0.5 eV too high on germanium. Barriers for holes were 0.7 eV too high on average, and Al₂O₃'s and HfO₂'s on silicon 0.9 to 2.3 eV too high. Nine of the alloy channels weren't compared, SiGe among them. The channel's gap, which the barrier for electrons subtracts, is unchecked, as are the density, the permittivity and the bonds.", "properties": {}}, "caveats": ["The potential feels no long-range field, and it sets where the ions near the interface end up, and so the interface's dipole. Melting eight pairs again in r²SCAN moved their mean barriers by up to 0.7 eV, and the standard errors leave that out.", "A stack has a gap if r²SCAN gives it over 0.3 eV at its one k-point. The others are averaged in, and the mean is unsound if they are the majority.", "By our own rule, a cell is partly crystallised if its cations' strongest Bragg peak is over half a perfect crystal's. Glassy ones have 0.15 to 0.4 of it, and some lie between.", "The hybrid's gaps of these glasses can miss those of real films by about 2 eV either way. Silica's is 9.9 eV against a measured 8.9 (Afanas'ev and Stesmans, 2000)."], "against_photoemission": "This very pair wasn't compared. In the check's MgO on Si, the insulator's conduction edge over the channel's valence edge is 0.80 eV below one group's measured value, and the barrier for holes is 0.31 eV above what follows from that group's gap of the insulator. This design may miss by another amount.", "this_stack": {"electron_barrier_ev": 2.415, "hole_barrier_ev": 2.141, "r2scan_gap_at_one_k_point_ev": 0.341}, "mean_of_all_stacks": {"electron_barrier_ev": 1.595, "hole_barrier_ev": 2.962, "percent_with_a_gap": 100.0}, "partly_crystallised": false, "strongest_bragg_peak_of_the_cations": 0.323, "mean_atom_of_the_channel_faces": {"bonds_to_insulator_anions": 1.875, "bonds_to_insulator_cations": 0.062, "bonds_along_the_face": 0.125, "share_with_under_four_bonds": 0.0}, "largest_force_left_ev_angstrom": 0.029, "quench_ps": 14.7, "structure_from_learned_potential": {"lattice_angstrom": [[10.88, 0.0, 0.0], [0.0, 10.88, 0.0], [0.0, 0.0, 31.09]], "sites_fractional": [["Si", 0.0401, 0.048, 0.4356], ["Si", 0.2007, 0.2063, 0.4338], ["Si", 0.9963, 0.4764, 0.4403], ["Si", 0.2673, 0.768, 0.4361], ["Si", 0.467, 0.9836, 0.4362], ["Si", 0.7671, 0.2867, 0.4374], ["Si", 0.4935, 0.5212, 0.4408], ["Si", 0.7312, 0.7019, 0.4403], ["Si", 0.1228, 0.3687, 0.392], ["Si", 0.3638, 0.1215, 0.3915], ["Si", 0.1201, 0.8794, 0.3954], ["Si", 0.3707, 0.6278, 0.3911], ["Si", 0.6145, 0.3821, 0.3954], ["Si", 0.873, 0.1313, 0.3958], ["Si", 0.6285, 0.871, 0.3999], ["Si", 0.8799, 0.6146, 0.3943], ["Si", 0.9958, 0.249, 0.3487], ["Si", 0.2446, 0.9953, 0.3483], ["Si", 0.9979, 0.7499, 0.3515], ["Si", 0.2478, 0.4977, 0.3499], ["Si", 0.4974, 0.2493, 0.3512], ["Si", 0.7489, 0.9982, 0.3531], ["Si", 0.5039, 0.753, 0.3508], ["Si", 0.7474, 0.4979, 0.35], ["Si", 0.125, 0.125, 0.3062], ["Si", 0.375, 0.375, 0.3062], ["Si", 0.125, 0.625, 0.3062], ["Si", 0.375, 0.875, 0.3062], ["Si", 0.625, 0.125, 0.3062], ["Si", 0.875, 0.375, 0.3062], ["Si", 0.625, 0.625, 0.3062], ["Si", 0.875, 0.875, 0.3062], ["Si", 0.0, 0.0, 0.2625], ["Si", 0.25, 0.25, 0.2625], ["Si", 0.0, 0.5, 0.2625], ["Si", 0.25, 0.75, 0.2625], ["Si", 0.5, 0.0, 0.2625], ["Si", 0.75, 0.25, 0.2625], ["Si", 0.5, 0.5, 0.2625], ["Si", 0.75, 0.75, 0.2625], ["Si", 0.125, 0.375, 0.2187], ["Si", 0.375, 0.125, 0.2187], ["Si", 0.125, 0.875, 0.2187], ["Si", 0.375, 0.625, 0.2187], ["Si", 0.625, 0.375, 0.2187], ["Si", 0.875, 0.125, 0.2187], ["Si", 0.625, 0.875, 0.2187], ["Si", 0.875, 0.625, 0.2187], ["Si", 0.0, 0.25, 0.175], ["Si", 0.25, 0.0, 0.175], ["Si", 0.0, 0.75, 0.175], ["Si", 0.25, 0.5, 0.175], ["Si", 0.5, 0.25, 0.175], ["Si", 0.75, 0.0, 0.175], ["Si", 0.5, 0.75, 0.175], ["Si", 0.75, 0.5, 0.175], ["Si", 0.125, 0.125, 0.1312], ["Si", 0.375, 0.375, 0.1312], ["Si", 0.125, 0.625, 0.1312], ["Si", 0.375, 0.875, 0.1312], ["Si", 0.625, 0.125, 0.1312], ["Si", 0.875, 0.375, 0.1312], ["Si", 0.625, 0.625, 0.1312], ["Si", 0.875, 0.875, 0.1312], ["Si", 0.0069, 0.9996, 0.0864], ["Si", 0.2493, 0.2476, 0.0873], ["Si", 0.0033, 0.4986, 0.0849], ["Si", 0.2545, 0.7467, 0.0866], ["Si", 0.5111, 0.9935, 0.0876], ["Si", 0.7574, 0.242, 0.0869], ["Si", 0.507, 0.4989, 0.0869], ["Si", 0.7571, 0.7434, 0.0853], ["Si", 0.1295, 0.3712, 0.0404], ["Si", 0.3825, 0.1208, 0.0476], ["Si", 0.1368, 0.878, 0.0421], ["Si", 0.3872, 0.6278, 0.0422], ["Si", 0.639, 0.3727, 0.0442], ["Si", 0.8865, 0.1221, 0.0403], ["Si", 0.6418, 0.8747, 0.0408], ["Si", 0.8836, 0.6227, 0.0375], ["Si", 0.9916, 0.2626, 0.9935], ["Si", 0.2895, 0.9821, 0.0004], ["Si", 0.0031, 0.7711, 0.9967], ["Si", 0.2808, 0.4801, 0.0014], ["Si", 0.4889, 0.2638, 0.0067], ["Si", 0.7901, 0.9754, 0.9948], ["Si", 0.5047, 0.7647, 0.9972], ["Si", 0.7767, 0.4687, 0.9949], ["O", 0.9186, 0.7645, 0.669], ["Mg", 0.4435, 0.4606, 0.5561], ["Mg", 0.0162, 0.9066, 0.6965], ["O", 0.0462, 0.4382, 0.8525], ["Mg", 0.251, 0.5518, 0.5107], ["O", 0.3941, 0.7384, 0.8051], ["O", 0.7011, 0.7427, 0.7256], ["O", 0.8638, 0.1072, 0.8247], ["O", 0.8146, 0.512, 0.7542], ["O", 0.0387, 0.6999, 0.5768], ["O", 0.0453, 0.2044, 0.7527], ["O", 0.2632, 0.3493, 0.7854], ["O", 0.8051, 0.4183, 0.8335], ["Y", 0.2131, 0.7332, 0.7763], ["Mg", 0.2168, 0.9208, 0.852], ["O", 0.533, 0.6032, 0.6673], ["Y", 0.9025, 0.0784, 0.8977], ["O", 0.2568, 0.4097, 0.5519], ["Mg", 0.6531, 0.6919, 0.5334], ["Y", 0.239, 0.6742, 0.9069], ["Y", 0.7461, 0.384, 0.5428], ["O", 0.0712, 0.5813, 0.7771], ["Mg", 0.2638, 0.9439, 0.7009], ["O", 0.8572, 0.8917, 0.8751], ["O", 0.4919, 0.2631, 0.5457], ["O", 0.888, 0.2376, 0.5472], ["O", 0.5214, 0.2186, 0.9591], ["O", 0.0703, 0.3579, 0.6169], ["Mg", 0.6343, 0.1531, 0.9187], ["O", 0.3218, 0.0963, 0.7316], ["Mg", 0.5219, 0.224, 0.6075], ["O", 0.3942, 0.1105, 0.6391], ["O", 0.6184, 0.8154, 0.6307], ["O", 0.343, 0.8348, 0.8885], ["O", 0.3343, 0.8277, 0.6391], ["O", 0.6354, 0.0656, 0.6199], ["O", 0.7184, 0.4958, 0.948], ["Mg", 0.2633, 0.6986, 0.6779], ["Mg", 0.9872, 0.6205, 0.8364], ["Mg", 0.2222, 0.4011, 0.845], ["Y", 0.5198, 0.958, 0.6637], ["Mg", 0.7298, 0.8057, 0.8387], ["O", 0.3426, 0.5231, 0.8703], ["Mg", 0.2129, 0.7291, 0.5921], ["O", 0.1514, 0.7987, 0.7136], ["O", 0.8948, 0.8693, 0.9778], ["Mg", 0.4482, 0.3629, 0.7736], ["O", 0.552, 0.2892, 0.8747], ["O", 0.7883, 0.238, 0.8964], ["O", 0.8927, 0.9535, 0.7415], ["O", 0.3567, 0.0223, 0.821], ["O", 0.4993, 0.3265, 0.7124], ["Mg", 0.4698, 0.6038, 0.8361], ["Mg", 0.2538, 0.0214, 0.6106], ["Mg", 0.3576, 0.8069, 0.5261], ["Y", 0.2127, 0.138, 0.7856], ["O", 0.7883, 0.5245, 0.6564], ["O", 0.2555, 0.517, 0.9521], ["O", 0.4194, 0.8648, 0.7236], ["O", 0.6068, 0.619, 0.4522], ["O", 0.53, 0.2004, 0.7918], ["Mg", 0.1885, 0.4595, 0.7319], ["Mg", 0.4211, 0.4652, 0.6818], ["O", 0.3464, 0.6437, 0.5606], ["O", 0.8743, 0.6229, 0.8924], ["Y", 0.8836, 0.4196, 0.8987], ["Mg", 0.3196, 0.2391, 0.5331], ["Mg", 0.8826, 0.1351, 0.7372], ["O", 0.0746, 0.7333, 0.9524], ["O", 0.538, 0.5173, 0.7862], ["O", 0.5604, 0.7207, 0.9521], ["O", 0.2363, 0.7142, 0.4825], ["Mg", 0.5911, 0.1458, 0.5136], ["Y", 0.5062, 0.6885, 0.7413], ["O", 0.8778, 0.3844, 0.4515], ["O", 0.5258, 0.8114, 0.5472], ["O", 0.0342, 0.2058, 0.947], ["Y", 0.9013, 0.6745, 0.7359], ["O", 0.4826, 0.0639, 0.4776], ["Y", 0.8088, 0.1544, 0.6103], ["Mg", 0.6185, 0.2125, 0.7346], ["Mg", 0.1102, 0.0132, 0.5413], ["Y", 0.9582, 0.3869, 0.7824], ["O", 0.8925, 0.3741, 0.979], ["O", 0.5324, 0.0268, 0.8869], ["Mg", 0.8707, 0.0721, 0.5229], ["O", 0.3744, 0.8693, 0.45], ["Y", 0.0789, 0.2416, 0.6767], ["O", 0.3978, 0.8752, 0.9852], ["Y", 0.7114, 0.2415, 0.8277], ["O", 0.7035, 0.2565, 0.4824], ["O", 0.1055, 0.7476, 0.8588], ["O", 0.1277, 0.0265, 0.6654], ["O", 0.7099, 0.0418, 0.5387], ["O", 0.6134, 0.04, 0.7211], ["Mg", 0.9192, 0.6517, 0.5324], ["O", 0.9113, 0.488, 0.5592], ["O", 0.2114, 0.2455, 0.4831], ["O", 0.0109, 0.4274, 0.7081], ["O", 0.1913, 0.1545, 0.5667], ["O", 0.1473, 0.9264, 0.7912], ["Mg", 0.4222, 0.9502, 0.9267], ["O", 0.8793, 0.2053, 0.6756], ["Mg", 0.7087, 0.5458, 0.8053], ["O", 0.3872, 0.372, 0.9918], ["O", 0.7895, 0.7651, 0.5661], ["O", 0.7501, 0.0419, 0.9509], ["Mg", 0.9607, 0.7742, 0.9047], ["O", 0.255, 0.3531, 0.6826], ["Mg", 0.7125, 0.91, 0.7478], ["O", 0.7958, 0.7005, 0.4866], ["Mg", 0.4711, 0.8841, 0.8415], ["O", 0.9535, 0.0155, 0.5771], ["Mg", 0.1802, 0.1472, 0.914], ["O", 0.0647, 0.5127, 0.4844], ["O", 0.2897, 0.2566, 0.8806], ["Mg", 0.3708, 0.2177, 0.689], ["O", 0.4409, 0.4027, 0.6209], ["O", 0.6329, 0.6606, 0.8552], ["Mg", 0.8241, 0.396, 0.7017], ["Mg", 0.7017, 0.6901, 0.6649], ["O", 0.3204, 0.5895, 0.7252], ["O", 0.871, 0.7418, 0.8025], ["Mg", 0.6503, 0.9134, 0.5757], ["O", 0.6906, 0.315, 0.6052], ["Mg", 0.4725, 0.7236, 0.6051], ["O", 0.613, 0.897, 0.8008], ["Y", 0.9583, 0.9337, 0.8113], ["O", 0.6139, 0.5349, 0.5622], ["O", 0.0936, 0.0434, 0.8715], ["Y", 0.984, 0.5399, 0.6268], ["Y", 0.4201, 0.3727, 0.9152], ["Mg", 0.6901, 0.644, 0.9149], ["O", 0.0119, 0.0265, 0.4866], ["Y", 0.9256, 0.8384, 0.6037], ["Mg", 0.622, 0.475, 0.626], ["O", 0.1861, 0.5901, 0.637], ["O", 0.7781, 0.2712, 0.7547], ["Y", 0.0663, 0.3271, 0.5474], ["O", 0.2713, 0.0395, 0.9525], ["Mg", 0.4715, 0.0116, 0.7651], ["Mg", 0.2505, 0.4244, 0.6184], ["O", 0.4177, 0.4875, 0.4831], ["O", 0.23, 0.8961, 0.5611], ["Mg", 0.4485, 0.1548, 0.8505]]}, "structure_after_r2scan": {"lattice_angstrom": [[10.88, 0.0, 0.0], [0.0, 10.88, 0.0], [0.0, 0.0, 31.09]], "sites_fractional": [["Si", 0.0353, 0.048, 0.4367], ["Si", 0.197, 0.2026, 0.4352], ["Si", 0.9942, 0.4741, 0.4419], ["Si", 0.2639, 0.7684, 0.4368], ["Si", 0.4654, 0.9817, 0.4369], ["Si", 0.7627, 0.2885, 0.4387], ["Si", 0.4894, 0.5225, 0.4417], ["Si", 0.7274, 0.7024, 0.4415], ["Si", 0.123, 0.3681, 0.3923], ["Si", 0.3622, 0.1246, 0.3918], ["Si", 0.1168, 0.8806, 0.396], ["Si", 0.3673, 0.6279, 0.3914], ["Si", 0.6115, 0.3829, 0.3957], ["Si", 0.8693, 0.1315, 0.3967], ["Si", 0.6268, 0.8702, 0.3989], ["Si", 0.8788, 0.6159, 0.395], ["Si", 0.9946, 0.248, 0.3498], ["Si", 0.2446, 0.9952, 0.3493], ["Si", 0.9977, 0.7494, 0.3519], ["Si", 0.2469, 0.4969, 0.3501], ["Si", 0.4972, 0.249, 0.3515], ["Si", 0.7484, 0.9984, 0.3532], ["Si", 0.5021, 0.7511, 0.3513], ["Si", 0.7464, 0.4979, 0.3511], ["Si", 0.125, 0.125, 0.3062], ["Si", 0.375, 0.375, 0.3062], ["Si", 0.125, 0.625, 0.3062], ["Si", 0.375, 0.875, 0.3062], ["Si", 0.625, 0.125, 0.3062], ["Si", 0.875, 0.375, 0.3062], ["Si", 0.625, 0.625, 0.3062], ["Si", 0.875, 0.875, 0.3062], ["Si", 0.0, 0.0, 0.2625], ["Si", 0.25, 0.25, 0.2625], ["Si", 0.0, 0.5, 0.2625], ["Si", 0.25, 0.75, 0.2625], ["Si", 0.5, 0.0, 0.2625], ["Si", 0.75, 0.25, 0.2625], ["Si", 0.5, 0.5, 0.2625], ["Si", 0.75, 0.75, 0.2625], ["Si", 0.125, 0.375, 0.2187], ["Si", 0.375, 0.125, 0.2187], ["Si", 0.125, 0.875, 0.2187], ["Si", 0.375, 0.625, 0.2187], ["Si", 0.625, 0.375, 0.2187], ["Si", 0.875, 0.125, 0.2187], ["Si", 0.625, 0.875, 0.2187], ["Si", 0.875, 0.625, 0.2187], ["Si", 0.0, 0.25, 0.175], ["Si", 0.25, 0.0, 0.175], ["Si", 0.0, 0.75, 0.175], ["Si", 0.25, 0.5, 0.175], ["Si", 0.5, 0.25, 0.175], ["Si", 0.75, 0.0, 0.175], ["Si", 0.5, 0.75, 0.175], ["Si", 0.75, 0.5, 0.175], ["Si", 0.125, 0.125, 0.1312], ["Si", 0.375, 0.375, 0.1312], ["Si", 0.125, 0.625, 0.1312], ["Si", 0.375, 0.875, 0.1312], ["Si", 0.625, 0.125, 0.1312], ["Si", 0.875, 0.375, 0.1312], ["Si", 0.625, 0.625, 0.1312], ["Si", 0.875, 0.875, 0.1312], ["Si", 0.0045, 0.0007, 0.0871], ["Si", 0.2467, 0.2498, 0.0883], ["Si", 0.0005, 0.4998, 0.0855], ["Si", 0.2525, 0.7484, 0.0873], ["Si", 0.5082, 0.9953, 0.0885], ["Si", 0.7546, 0.2444, 0.0876], ["Si", 0.5047, 0.5002, 0.0876], ["Si", 0.755, 0.7448, 0.086], ["Si", 0.1249, 0.3717, 0.0416], ["Si", 0.378, 0.1221, 0.0493], ["Si", 0.1322, 0.8774, 0.0431], ["Si", 0.3836, 0.6292, 0.0437], ["Si", 0.6335, 0.3731, 0.0451], ["Si", 0.8814, 0.1236, 0.0421], ["Si", 0.636, 0.8756, 0.0428], ["Si", 0.8792, 0.6238, 0.0383], ["Si", 0.9847, 0.2639, 0.9956], ["Si", 0.2843, 0.9834, 0.0027], ["Si", 0.9951, 0.7738, 0.9977], ["Si", 0.2747, 0.4834, 0.0037], ["Si", 0.4812, 0.2658, 0.0082], ["Si", 0.7807, 0.9786, 0.9978], ["Si", 0.4993, 0.7667, 0.9992], ["Si", 0.7707, 0.4702, 0.9968], ["O", 0.9057, 0.7664, 0.6712], ["Mg", 0.4348, 0.4608, 0.5577], ["Mg", 0.0042, 0.907, 0.6989], ["O", 0.0334, 0.435, 0.8531], ["Mg", 0.2448, 0.5535, 0.5116], ["O", 0.3801, 0.7396, 0.8074], ["O", 0.6874, 0.741, 0.7278], ["O", 0.8554, 0.1085, 0.8286], ["O", 0.8006, 0.5084, 0.7557], ["O", 0.0233, 0.7087, 0.5807], ["O", 0.0312, 0.2044, 0.7524], ["O", 0.2497, 0.3468, 0.7867], ["O", 0.7909, 0.4147, 0.8349], ["Y", 0.1998, 0.7339, 0.7776], ["Mg", 0.2046, 0.9217, 0.853], ["O", 0.5174, 0.6072, 0.6681], ["Y", 0.8902, 0.0751, 0.8996], ["O", 0.2483, 0.4124, 0.553], ["Mg", 0.6409, 0.6967, 0.5355], ["Y", 0.228, 0.6737, 0.907], ["Y", 0.7374, 0.3907, 0.5438], ["O", 0.0593, 0.5794, 0.7774], ["Mg", 0.2527, 0.9442, 0.7007], ["O", 0.8436, 0.8891, 0.8768], ["O", 0.4804, 0.2654, 0.547], ["O", 0.8785, 0.2434, 0.5472], ["O", 0.5102, 0.2186, 0.9608], ["O", 0.0574, 0.3648, 0.6175], ["Mg", 0.6221, 0.1533, 0.9201], ["O", 0.3113, 0.0962, 0.7319], ["Mg", 0.511, 0.2269, 0.6087], ["O", 0.3825, 0.1136, 0.6403], ["O", 0.6065, 0.8197, 0.6321], ["O", 0.33, 0.836, 0.8908], ["O", 0.3201, 0.8353, 0.6411], ["O", 0.6254, 0.0703, 0.6217], ["O", 0.7111, 0.4972, 0.9504], ["Mg", 0.2529, 0.7016, 0.6795], ["Mg", 0.9765, 0.6173, 0.8361], ["Mg", 0.2094, 0.3991, 0.846], ["Y", 0.5083, 0.9624, 0.6651], ["Mg", 0.7183, 0.8024, 0.8394], ["O", 0.3304, 0.5217, 0.872], ["Mg", 0.1994, 0.7341, 0.5938], ["O", 0.1402, 0.8007, 0.7152], ["O", 0.8866, 0.8743, 0.9827], ["Mg", 0.4336, 0.3632, 0.7747], ["O", 0.5398, 0.2885, 0.8767], ["O", 0.7759, 0.2363, 0.8988], ["O", 0.8784, 0.9561, 0.7429], ["O", 0.3435, 0.0229, 0.8223], ["O", 0.4861, 0.328, 0.7137], ["Mg", 0.4566, 0.6041, 0.8374], ["Mg", 0.2421, 0.0238, 0.6122], ["Mg", 0.346, 0.8086, 0.528], ["Y", 0.1994, 0.137, 0.7847], ["O", 0.7753, 0.5295, 0.658], ["O", 0.2458, 0.5236, 0.9552], ["O", 0.4075, 0.8647, 0.7253], ["O", 0.6037, 0.6191, 0.4522], ["O", 0.5165, 0.2015, 0.7934], ["Mg", 0.1731, 0.4631, 0.7324], ["Mg", 0.4073, 0.4672, 0.6829], ["O", 0.3339, 0.6473, 0.5627], ["O", 0.8648, 0.6204, 0.8933], ["Y", 0.872, 0.4169, 0.8988], ["Mg", 0.3074, 0.2417, 0.5364], ["Mg", 0.8686, 0.1357, 0.7353], ["O", 0.0629, 0.7381, 0.9529], ["O", 0.5226, 0.517, 0.7876], ["O", 0.5557, 0.7229, 0.9543], ["O", 0.2303, 0.7154, 0.483], ["Mg", 0.5824, 0.1526, 0.5147], ["Y", 0.4923, 0.6888, 0.7427], ["O", 0.8756, 0.3836, 0.4524], ["O", 0.514, 0.8157, 0.5484], ["O", 0.0255, 0.2073, 0.9494], ["Y", 0.8877, 0.6701, 0.7368], ["O", 0.4839, 0.061, 0.478], ["Y", 0.797, 0.1596, 0.6102], ["Mg", 0.6048, 0.2134, 0.7364], ["Mg", 0.0995, 0.0177, 0.543], ["Y", 0.9442, 0.3828, 0.7828], ["O", 0.8857, 0.3752, 0.9825], ["O", 0.52, 0.0281, 0.8883], ["Mg", 0.8611, 0.0765, 0.5236], ["O", 0.3711, 0.8695, 0.4497], ["Y", 0.0652, 0.2449, 0.6763], ["O", 0.393, 0.8779, 0.988], ["Y", 0.6991, 0.2376, 0.8294], ["O", 0.6947, 0.2628, 0.4833], ["O", 0.0954, 0.7438, 0.8591], ["O", 0.1122, 0.0289, 0.6672], ["O", 0.7004, 0.0496, 0.5411], ["O", 0.601, 0.0411, 0.7227], ["Mg", 0.9045, 0.6626, 0.5361], ["O", 0.9006, 0.4956, 0.5601], ["O", 0.2083, 0.2412, 0.4844], ["O", 0.996, 0.4304, 0.7082], ["O", 0.1781, 0.1592, 0.5693], ["O", 0.1326, 0.9288, 0.793], ["Mg", 0.4105, 0.9518, 0.9279], ["O", 0.8641, 0.2113, 0.6756], ["Mg", 0.6935, 0.5406, 0.8062], ["O", 0.3809, 0.3756, 0.9943], ["O", 0.7761, 0.7732, 0.5673], ["O", 0.7372, 0.042, 0.9541], ["Mg", 0.953, 0.7715, 0.9033], ["O", 0.2412, 0.3555, 0.6837], ["Mg", 0.6993, 0.9095, 0.7488], ["O", 0.7894, 0.7043, 0.488], ["Mg", 0.4584, 0.8852, 0.8425], ["O", 0.9426, 0.0193, 0.5779], ["Mg", 0.1692, 0.1458, 0.9158], ["O", 0.0653, 0.505, 0.4857], ["O", 0.2776, 0.2565, 0.8829], ["Mg", 0.3575, 0.2203, 0.6897], ["O", 0.4299, 0.4044, 0.6222], ["O", 0.621, 0.658, 0.8568], ["Mg", 0.8103, 0.3965, 0.7017], ["Mg", 0.6871, 0.6934, 0.6667], ["O", 0.3072, 0.5907, 0.7268], ["O", 0.8614, 0.7415, 0.8035], ["Mg", 0.6372, 0.9192, 0.5768], ["O", 0.68, 0.3204, 0.6054], ["Mg", 0.46, 0.7271, 0.6071], ["O", 0.6022, 0.8974, 0.8026], ["Y", 0.9435, 0.9354, 0.8121], ["O", 0.603, 0.5393, 0.5634], ["O", 0.0814, 0.036, 0.8767], ["Y", 0.9719, 0.5459, 0.6291], ["Y", 0.4087, 0.3723, 0.9161], ["Mg", 0.6833, 0.6444, 0.9159], ["O", 0.0033, 0.0265, 0.4874], ["Y", 0.9089, 0.8466, 0.6067], ["Mg", 0.6099, 0.4793, 0.6271], ["O", 0.1749, 0.5941, 0.6387], ["O", 0.7656, 0.2676, 0.7568], ["Y", 0.0545, 0.3357, 0.5484], ["O", 0.2638, 0.0427, 0.9555], ["Mg", 0.4585, 0.0119, 0.7661], ["Mg", 0.2387, 0.4289, 0.6193], ["O", 0.4138, 0.491, 0.4843], ["O", 0.2195, 0.8996, 0.5619], ["Mg", 0.4342, 0.1559, 0.8516]]}, "definitions": "The barrier for holes is the channel's valence edge less the insulator's, and that for electrons is the insulator's conduction edge less the channel's. By our own rule, the glass's valence edge passes over one filled level for every 20 anions, which in oxides usually puts it 0.2 to 0.7 eV under the highest, and with nitrogen can put it further. Its conduction edge passes over up to as many empty levels that are spread over fewer than ten atoms.", "run_times": ["r²SCAN and HSE06 on the channel's crystal in our DFT code (8 atoms): 26 s on 16 vCPUs (Intel Xeon).", "melt, quench and vibrations of the glass with PET-MAD, 6 runs (116 atoms): 1,567 to 2,259 s each on 4 vCPUs (AMD EPYC).", "r²SCAN relaxation of the glass in our DFT code, 6 runs (116 atoms): 139 to 597 s each on 16 vCPUs (AMD EPYC, Intel Xeon).", "levels of the glass in our DFT code, once with HSE06 and twice with dielectric-dependent PBE0, 6 runs (116 atoms): 293 to 658 s each on 16 vCPUs (AMD EPYC, Intel Xeon).", "melt and quench of the insulator on the channel with PET-MAD, 10 runs (233 atoms): 1,091 to 3,109 s each on 16 vCPUs (AMD EPYC, Intel Xeon).", "r²SCAN relaxation of the stack in our DFT code, 10 runs (233 atoms): 112 to 345 s each on 16 vCPUs (AMD EPYC, Intel Xeon)."]}